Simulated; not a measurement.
{"formula": "Bi12TiO20", "space_group": "I23", "property": "the elastic constants, and the bulk, shear and Young's moduli", "method": {"name": "small strains, starting from the crystal as relaxed in BEEF-vdW", "program": "VASP 6.6.1", "run_in": "BEEF-vdW", "as_run": ["VASP strained the relaxed crystal, in BEEF-vdW."], "in_general": "The cell is strained slightly along each independent direction, its atoms are relaxed, and the elastic constants are read from the stresses, in the ground state's own method and magnetic order. The moduli are Hill's means for a dense polycrystal at 0 K. They say how a perfect crystal gives at first, and nothing of when it yields or breaks. Our DFT code, VASP or ABINIT gives the forces and stresses, and our own scripts fit the constants to them. Outside our DFT code they also relax the atoms, and they correct VASP's stress for its cutoff."}, "notes": ["VASP strained the relaxed crystal, in BEEF-vdW."], "values": {"bulk_modulus_in_GPa": 48, "shear_modulus_in_GPa": 26, "Young's_modulus_in_GPa": 67}, "structure": {"cell": {"a": 10.413}, "sites": [["Bi", "24f", 0.0159, 0.1787, 0.3177], ["Ti", "2a", 0, 0, 0], ["O", "8c", 0.1928, 0.1928, 0.1928], ["O", "8c", 0.3977, 0.3977, 0.3977], ["O", "24f", 0.0128, 0.3676, 0.7475]], "relaxed_in": "BEEF-vdW", "starting_structure": "a calculated one from the Materials Project"}, "notes_on_the_results": {"notes": ["Elastic constants in GPa (atoms relaxed under strains of about 1%): C₁₁ = 102, C₁₂ = 21.5, C₄₄ = 19.7.", "A polycrystal, by Hill's mean: bulk modulus 48.4 GPa, shear modulus 26.4 GPa, Young's modulus 67.0 GPa, Poisson's ratio 0.27."]}, "run_times": {"this_calculation": ["The learned potential PET-OMat, finite-difference Hessian to precondition DFT's relaxation, 3 runs (33 atoms): 6 to 9 s each on 4 vCPUs (AMD EPYC), summing to 24 s.", "VASP, BEEF-vdW relaxation in a fixed cell for the elastic constants, 3 runs (33 atoms, 32 k-points): from 12 min (2 steps) to 58 min (4 steps) on 32 vCPUs (AMD EPYC), summing to 96 min.", "Together these used 51 vCPU-hours."]}}